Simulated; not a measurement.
{"formula": "CuInO2", "space_group": "P6_3/mmc", "property": "dielectric response", "method": {"name": "r²SCAN perturbation theory, at 0 K", "program": "dft", "known_error": "In our tests against measurements, in r²SCAN, electronic permittivities under 5, in transition metals' compounds, were typically 10% off (4 crystals), and static ones under 20 were 4% off (85, mostly measured at room temperature)."}, "notes": ["In our tests on crystals that have gaps under 1.5 eV and no Pb or Bi, the electronic permittivity was up to 40% off.", "Our six compounds of Cu had electronic permittivities 15 to 38% too high.", "The indices and the reflectance, at normal incidence, hold well below the gap and above the vibrations, and the polarisability is by Clausius and Mossotti's relation. A single permittivity is a mean over directions, and the single index and the reflectance follow from the mean electronic permittivity. The principal indices are listed lowest first, and the birefringence is their spread.", "Tensors have x along a and y in the plane of a and b, and a Born tensor is that of the atom at its site's listed position, with a row for each direction of the field.", "The listed frequencies are harmonic, at Γ and transverse, with each degenerate set given once. Stability away from Γ wasn't calculated.", "The remaining notes are on the crystal's structure and ground state.", "r²SCAN binds monovalent Cu in oxides too weakly against divalent Cu and the metal, by about 0.1 eV for each Cu atom in our test against measurement. So it makes Cu₂O unstable against CuO and Cu, though the real one is stable.", "r²SCAN puts Cu's and Ag's filled d levels too high, so such a compound's gap is typically 0.8 to 1.5 eV too narrow, and can close."], "caution": "Some of these results are doubtful; see the notes after them.", "structure": {"cell": {"a": 3.307, "c": 11.545}, "sites": [["Cu", "2c", "1/3", "2/3", 0.25], ["In", "2a", 0, 0, 0], ["O", "4f", "1/3", "2/3", 0.0916]], "relaxed_in": "r²SCAN", "starting_structure": "a calculated one from the Open Quantum Materials Database"}, "values": {"static_permittivity": 8.22, "electronic_permittivity": 4.99, "ionic_permittivity": 3.23, "refractive_index": 2.23, "principal_refractive_indices": [2.096, 2.299, 2.299], "birefringence": 0.203, "reflectance_below_the_gap": 0.145, "electronic_polarisability_Å3_per_formula_unit": 7.45, "static_permittivity_tensor": [[9.0, 0, 0], [0, 9.0, 0], [0, 0, 6.66]], "electronic_permittivity_tensor": [[5.28, 0, 0], [0, 5.28, 0], [0, 0, 4.39]], "born_charges_e": [{"site": "Cu", "mean": 0.68, "tensor": [[0.25, 0, 0], [0, 0.25, 0], [0, 0, 1.54]]}, {"site": "In", "mean": 3.26, "tensor": [[3.5, 0, 0], [0, 3.5, 0], [0, 0, 2.78]]}, {"site": "O", "mean": -1.97, "tensor": [[-1.88, 0, 0], [0, -1.88, 0], [0, 0, -2.16]]}], "infrared_active_frequencies_cm-1": [128, 271, 379, 616], "permittivity_that_each_adds": [0.21, 0.26, 2.26, 0.49], "other_optical_frequencies_cm-1": [38, 106, 174, 226, 346, 353, 376, 663, 671, 723], "highest_polar_longitudinal_frequency_cm-1": 715}, "measured": ["Measured on InCuO2 (3-layer polytype, R-3m): highest zone-centre phonon 678 cm⁻¹ (powder, Raman)."], "ground_state": {"method": "r²SCAN", "program": "dft", "energy_above_hull_meV_per_atom": 21, "magnetic_order": "none"}, "notes_on_the_results": {"notes": ["The k-mesh may be coarse for the vibrations. It wasn't refined further, since a small error in their forces would change the static permittivity by under 4%.", "The least direct gap is only 1.18 eV in r²SCAN, whose gaps are usually too narrow, so the electronic permittivity and the figures that follow from it may be too large. In our tests r²SCAN's ε∞ was 7% above measurement in GaAs, but 29% in Cu₂O, whose band edge has d states.", "Of the 3.23 that the ions add to the mean permittivity, 2.26 comes from the vibration at 379 cm⁻¹ (kinetic energy 83% O and 15% In), 0.49 from that at 616 cm⁻¹ (77% O and 22% Cu) and 0.26 from that at 271 cm⁻¹ (48% Cu and 44% In). The lowest vibration that adds 0.1 or more is at 128 cm⁻¹ (68% Cu and 30% In), and adds 0.21. The polar vibrations' mean frequency, weighted by what each adds and taken over inverse squares, is 310 cm⁻¹.", "The lowest optical vibration's kinetic energy is 80% In and 20% O, and the highest one's 84% O and 16% Cu.", "The structure's symmetry forbids piezoelectricity."]}, "run_times": {"this_property": ["r²SCAN DFPT Γ-point phonons, permittivity and Born charges with their ground state (8 atoms, 300 k-points, further k-points of its own for the field's response): 36 s on 16 vCPUs (AMD EPYC)."]}}